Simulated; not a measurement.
{"formula": "SrCoGe2O6", "space_group": "C2/c", "property": "effective masses", "method": {"name": "r²SCAN+U without spin–orbit coupling or phonons, as the bare bands' conductivity masses, averaged over each edge's carriers at 300 K", "program": "The DFT code and BoltzTraP2 26.3.1"}, "notes": ["A carrier's mass is the harmonic mean over directions.", "The distance to the next band is the least at one k-point, among the states within 0.1 eV of the edge.", "The moments are held in their order, which a real crystal may have lost at 300 K. Another order, even of nearly the same energy, can halve or double a heavy mass.", "Values are capped at 50 mₑ. A heavier mass is only rough, and the interpolation's noise can make it far too light.", "These masses can depend strongly on the U, and with the same U two codes differed by a quarter in one of our tests. Real carriers in such a crystal may hop as small polarons, which are left out.", "The remaining notes are on the crystal's structure and ground state.", "In our tests on oxides, the gap in r²SCAN with a U missed measured ones by 0.5 eV on average, and was about as often too wide as too narrow.", "r²SCAN+U can choose the wrong magnetic order, or give one to a crystal that really has none."], "caution": "Some of these results are doubtful; see the notes after them.", "values": {"electron_mass_mₑ": 0.4, "electron_masses_by_direction_mₑ": {"along c": 0.37, "normal to the bc plane": 0.4, "along b": 0.43}, "electron_density_of_states_mass_mₑ": 0.39, "effective_density_of_conduction_states_at_300_K_per_cm3": 6.1e+18, "distance_to_the_next_conduction_band_of_its_spin_eV": 0.82, "hole_mass_mₑ": 28, "hole_masses_by_direction_mₑ": {"along c": 15, "along b": 32, "normal to the bc plane": "over 50"}, "hole_density_of_states_mass_mₑ": 14, "effective_density_of_valence_states_at_300_K_per_cm3": 1.3e+21, "distance_to_the_next_valence_band_of_its_spin_eV": 0.0}, "structure": {"cell": {"a": 10.262, "b": 9.272, "c": 5.501, "beta": 105.54}, "sites": [["Sr", "4e", 0, 0.1945, 0.25], ["Co", "4e", 0, 0.5918, 0.25], ["Ge", "8f", 0.2188, 0.0962, 0.7889], ["O", "8f", 0.107, 0.4161, 0.1326], ["O", "8f", 0.1451, 0.0201, 0.0204], ["O", "8f", 0.1445, 0.2598, 0.6897]], "relaxed_in": "r²SCAN+U (U = 2.3 eV on Co)", "starting_structure": "a calculated one from the Materials Cloud three-dimensional crystals database, as copied in the data set Massive Atomic Diversity"}, "ground_state": {"method": "r²SCAN+U", "program": "dft", "energy_above_hull_meV_per_atom": 0, "magnetic_order": "antiferromagnetic"}, "notes_on_the_results": {"notes": ["Holes: 15.1 mₑ along c, 31.8 along b and 90 normal to the bc plane, with a harmonic mean of 27.6. Their density-of-states mass, with all bands and valleys, is 13.9 mₑ. At the edge's own wavevector, the next band of its spin lies 0.10 eV lower. Among the states within 0.1 eV of the edge, that vertical distance falls to zero.", "The magnetic cell is twice as large as the crystal's primitive cell. That folds the bands, so the next band can be the same one, brought from another wavevector.", "The remaining notes are on the crystal's structure and ground state.", "One compound that might be among its lowest competing phases, Co₂₉Ge₁₃O₅₆ (from the Materials Project, space group R3, with 98 atoms in its primitive cell), went uncalculated, so the energy above the hull may be too low."], "on_the_method": {"known_error": "We have no test on magnets or on bands as narrow as its holes', whose masses depend strongly on the functional and the U, and whose real carriers often hop as small polarons."}}, "run_times": {"this_property": ["r²SCAN+U single point with band energies, 6 runs (40 atoms, 80 k-points, spin-polarised): from 1.7 min (bands at 42 k-points) to 6.5 min (bands at 320 k-points) on 16 vCPUs (AMD EPYC), summing to 25 min.", "BoltzTraP2, band interpolation and Boltzmann transport (40 atoms, 14 bands, 309 irreducible k-points): 17 s on 4 vCPUs (AMD EPYC).", "Together these used 6.8 vCPU-hours."]}}